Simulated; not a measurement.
{"what": "The passage of one Pt atom through graphene with a 21.8° tilt boundary of pentagons and heptagons.", "series": ["Metals through graphene with a 21.8° tilt boundary of pentagons and heptagons (the metal changes)", "Pt through openings in graphene (the opening changes)"], "method": "Plane-wave PAW DFT in our DFT code, with a smooth cutoff about 570 eV, Gaussian smearing of 0.05 eV, a dipole correction and a search for lower electronic states at each minimum and top. Structures, and every value that names no other method, are from r²SCAN+rVV10 on a shifted 2×2 k-mesh, at its own lattice constant. The values of HSE06+rVV10, rev-vdW-DF2, RPBE are single points at those structures, and not their own minima or saddles. HSE06's rVV10 has our DFT code's own fitted damping. RPBE has no dispersion. VASP 6.6.1 repeated r²SCAN+rVV10's single points with its own PAW datasets, at 600 eV. Each value under energies includes the change that r²SCAN+rVV10 gave on a shifted 4×4 k-mesh. The periodic cell is neutral, with one guest, and the sheet free-standing, with no substrate, metal film or field. Energies are static, with no zero-point or thermal terms, and with collinear spin and no spin–orbit coupling.", "search": "The learned potential PET-MAD-S 1.6 proposed the structures: it dropped the atom on up to ten spots of each face (or of one, where they're alike) and put it at 16 random places in the sheet, all within 2.3 Å of the defect's middle, and relaxed 11 ways through, of which 3 had their minima relaxed in DFT. The minima and tops given here were then relaxed in r²SCAN+rVV10, with every atom free and the cell fixed, the tops by a climbing elastic band. The atom was also dropped into the widest channel in r²SCAN+rVV10 itself. The path is the lowest over all those hops, which may be joined through copies by symmetry. Hops that looked far lower than the highest weren't climbed. No path was tried on which the atom stays behind in place of one of the sheet's, so a lower route may exist. The landings and the path were chosen on the coarser k-mesh. In choosing the deepest minimum, one more within 0.15 eV of the lowest was also compared on the finer one.", "lab_check": "The barriers are unchecked, as we found no measured one for a metal's passage through a known opening. Against related measurements, mostly on supported sheets or bulk crystals, r²SCAN+rVV10 missed two of our marks. Taking a top under the free atom's energy plus 0.3 eV as passable, it gave 4 of 5 reported outcomes (3 of them inferred with DFT's help), but not the only one that was blocked, Au at bilayer silica. For K on graphene it gave a binding 46% (0.46 eV) stronger, and a height just over 7% lower, than those on graphite, against marks of 25% and 7%. It met our marks on 6 bond lengths in graphene's holes (1.2% off on average; 4 are EXAFS fits of N-doped carbon powders) and on adatoms' sites and magnetism (5 of 6 right, but not Co's site).", "known_errors": "The search can miss a lower path or minimum. A second one, with other random starts and twice the effort, moved 5 of 58 random cases' barriers by over 0.1 eV: one down by 0.4 eV (53%), and four up by 8 to 14%. Another learned potential led DFT to a barrier over 0.1 eV lower in 2 of 27 (by 4 to 5%), and to such a deeper minimum in 1 of 28 (by 7% of its binding). Cells about twice as large moved 10 barriers by 0.05 eV on average (1.5% of their mean, but 45% of the smallest), and their binding energies by up to 7%, though the cases that depend most on the k-mesh weren't among them. In 4 cases VASP, on the same structures, differed by up to 0.02 eV in the barrier (at most 8%) and up to 0.13 eV in the binding energy (29% of that one).", "definitions": "A minimum counts if the guest has pulled none of the sheet's atoms from its place and lies within 3.1 Å of the defect's axis, or else only where no other was found. A landing is the lowest such one that an atom dropped from that side relaxed into, which can lie within the sheet, or at which the proposed paths stopped at over 0.5 Å from the middle on that side, if the way from there has the same top. A barrier is the path's top over that landing, so it leaves out the energy to get away again afterwards. The binding energy is the free atom's and the empty sheet's, less that of the deepest minimum that counts, which needn't lie on the path. A height is over the sheet's middle plane, as that lies about the atom. The solid metal is fcc Pt.", "empty_sheet": {"cell": "C96", "unstrained_lattice_constant_A": 2.455, "faces_are_alike": true, "widest_straight_channel_radius_to_the_nuclei_A": 1.54, "buckling_A": 0.11, "cell_moment_muB": {"r²SCAN+rVV10": 0.0, "HSE06+rVV10": 0.0, "rev-vdW-DF2": 0.0, "RPBE": 0.0, "r²SCAN+rVV10 in VASP": 0.0}, "work_function_of_the_upper_face_eV": 4.41, "about": "The cell holds two opposed boundaries, 9.7 Å apart, and its sides were relaxed before the guest came."}, "free_atom_moment_muB": {"r²SCAN+rVV10": 2.0, "HSE06+rVV10": 2.0, "rev-vdW-DF2": 2.0, "RPBE": 2.0, "r²SCAN+rVV10 in VASP": 2.0}, "outcome": "In r²SCAN+rVV10 the cell's moment is 0 μB at the upper landing and 1 at the top, so the barrier assumes that the spin changes freely on the way.", "energies": {"barrier_from_above_eV": {"r²SCAN+rVV10": 4.98, "HSE06+rVV10": 5.63, "rev-vdW-DF2": 4.84, "RPBE": 4.67, "r²SCAN+rVV10 in VASP": 5.0}, "binding_energy_eV": {"r²SCAN+rVV10": 2.22, "HSE06+rVV10": 2.01, "rev-vdW-DF2": 2.36, "RPBE": 1.68, "r²SCAN+rVV10 in VASP": 2.21}, "top_over_the_free_atom_eV": {"r²SCAN+rVV10": 2.77, "HSE06+rVV10": 3.62, "rev-vdW-DF2": 2.48, "RPBE": 2.99, "r²SCAN+rVV10 in VASP": 2.79}, "deepest_minimum_over_the_solid_metal_eV": {"r²SCAN+rVV10": 3.89}, "top_over_the_solid_metal_eV": {"r²SCAN+rVV10": 8.88}, "deepest_minimum_over_an_adatom_on_the_perfect_sheet_eV": {"r²SCAN+rVV10": -0.47, "HSE06+rVV10": -0.41, "rev-vdW-DF2": -0.5, "RPBE": -0.59}, "top_over_an_adatom_on_the_perfect_sheet_eV": {"r²SCAN+rVV10": 4.52, "HSE06+rVV10": 5.22, "rev-vdW-DF2": 4.34, "RPBE": 4.08}}, "agreement": {"barrier_from_above": "The 4 functionals span 0.96 eV (19% of r²SCAN+rVV10's value), and agree on the sign.", "binding_energy": "The 4 functionals span 0.68 eV (31% of r²SCAN+rVV10's value), and agree on the sign.", "top_over_the_free_atom": "The 4 functionals span 1.14 eV (41% of r²SCAN+rVV10's value), and agree on the sign."}, "rates": {"about": "log₁₀ of the passages a second of an atom at the upper landing, by Arrhenius's law with an assumed, and not calculated, attempt frequency of 10¹³ per second. It leaves out getting away on the far side, and the atom's leaving by easier ways.", "at_100_C": {"r²SCAN+rVV10": -54.3, "HSE06+rVV10": -63.0, "rev-vdW-DF2": -52.4, "RPBE": -50.1, "spread_in_decades": 13.0}, "at_400_C": {"r²SCAN+rVV10": -24.3, "HSE06+rVV10": -29.2, "rev-vdW-DF2": -23.2, "RPBE": -22.0, "spread_in_decades": 7.2}}, "landing_from_above": {"height_A": 2.07, "nearest_neighbours_A": {"C": [2.05, 2.05]}, "guest_hirshfeld_moment_muB": 0.0, "guest_bader_charge_e": 0.02, "largest_move_of_a_sheet_atom_A": 0.64, "cell_moment_muB": {"r²SCAN+rVV10": 0.0, "HSE06+rVV10": 0.0, "rev-vdW-DF2": 0.0, "RPBE": 0.0, "r²SCAN+rVV10 in VASP": 0.0}, "work_function_of_the_upper_face_eV": 4.32}, "top_of_the_path": {"height_A": -0.15, "nearest_neighbours_A": {"C": [1.93, 1.95, 1.97, 1.99, 2.13]}, "guest_hirshfeld_moment_muB": 0.25, "guest_bader_charge_e": 0.55, "sheet_bonds_opened": ["C–C from 1.44 to 2.79 Å", "C–C from 1.49 to 3.00 Å"], "largest_move_of_a_sheet_atom_A": 2.04, "cell_moment_muB": {"r²SCAN+rVV10": 1.38, "HSE06+rVV10": 1.99, "rev-vdW-DF2": 0.99, "RPBE": 1.04, "r²SCAN+rVV10 in VASP": 1.35}, "about_the_moments": "On the finer k-mesh r²SCAN+rVV10 gives the cell 1.0 μB, so these moments, and the splitting of any levels, come partly from the coarser one.", "work_function_of_the_upper_face_eV": 4.7, "energy_of_bending_the_sheet_alone_eV": 11.89}, "path": {"about": "From above to below, in r²SCAN+rVV10, without the finer mesh. Energies count from the landing from above, and the images' include the smearing's entropy.", "steps": [{"minimum_eV": 0.0, "height_A": 2.07, "nearest_neighbours_A": {"C": [2.05, 2.05]}}, {"hop": "not climbed, as it looked far lower than the highest"}, {"minimum_eV": 0.16, "height_A": 2.11, "nearest_neighbours_A": {"C": [2.06, 2.06]}}, {"hop": "a copy of another by symmetry", "top_eV": 5.0, "images_height_A": [2.11, 2.01, 1.92, 0.67, -0.15, -1.07, -1.56, -2.01, -2.07], "images_eV": [0.16, 0.18, 1.84, 4.83, 4.99, 4.13, 2.82, 0.23, 0.0], "images_cell_moment_muB": [0.0, 0.0, 0.0, 0.0, 1.4, 0.0, 0.0, 0.0, 0.0]}, {"minimum_eV": 0.0, "height_A": -2.07, "nearest_neighbours_A": {"C": [2.05, 2.05]}}], "crosses_this_far_from_the_axis_A": 0.5, "higher_paths_tops_eV": [5.64]}, "structures": {"about": "Cartesian positions in Å, from r²SCAN+rVV10, of the guest and of 24 of the sheet's atoms about its way.", "cell": [[13.051, 0.0, 0.0], [0.0, 19.346, 0.0], [0.0, 0.0, 14.0]], "empty": ["C -3.27 2.38 0.04", "C -2.78 1.10 0.05", "C -1.43 0.72 0.05", "C 0.95 1.38 0.04", "C -0.44 1.71 0.04", "C 1.84 2.52 0.03", "C -0.92 3.08 0.02", "C 3.74 -1.10 0.05", "C 3.26 2.38 0.04", "C 3.26 -2.38 0.04", "C -2.31 -3.41 0.02", "C 2.89 0.00 0.06", "C 1.50 0.00 0.05", "C 3.74 1.10 0.05", "C 1.84 -2.52 0.03", "C -0.44 -1.71 0.04", "C 0.95 -1.38 0.04", "C -0.92 -3.08 0.02", "C 0.00 -4.16 0.01", "C 1.38 -3.87 0.01", "C -1.43 -0.72 0.05", "C -3.64 0.00 0.06", "C -2.78 -1.10 0.05", "C -3.27 -2.38 0.04"], "landing_from_above": ["Pt 1.91 -0.01 2.49", "C -3.27 2.37 0.12", "C -2.78 1.11 0.21", "C -1.43 0.72 0.21", "C 0.94 1.41 0.24", "C -0.45 1.72 0.17", "C 1.84 2.52 0.19", "C -0.92 3.09 0.08", "C 3.76 -1.12 0.50", "C 3.26 2.37 0.27", "C 3.26 -2.37 0.26", "C -2.31 -3.41 0.04", "C 2.90 0.00 0.69", "C 1.46 0.00 0.49", "C 3.76 1.12 0.51", "C 1.84 -2.52 0.18", "C -0.45 -1.72 0.16", "C 0.94 -1.41 0.24", "C -0.92 -3.09 0.07", "C 0.00 -4.16 0.00", "C 1.39 -3.86 0.04", "C -1.43 -0.72 0.21", "C -3.64 0.00 0.22", "C -2.79 -1.11 0.20", "C -3.27 -2.37 0.11"], "top_of_the_path": ["Pt -0.04 -0.47 -0.88", "C -3.18 2.33 0.11", "C -2.62 1.07 -0.25", "C -1.23 0.88 -0.06", "C 1.03 1.66 0.43", "C -0.39 1.91 0.41", "C 1.94 2.68 0.63", "C -0.89 3.20 0.57", "C 3.60 -1.05 -0.59", "C 3.32 2.41 0.46", "C 3.17 -2.36 -0.91", "C -2.42 -3.55 -0.93", "C 2.82 0.12 -0.20", "C 1.47 0.40 -0.05", "C 3.75 1.13 0.12", "C 1.81 -2.77 -1.34", "C -0.62 -2.24 -1.92", "C 0.83 -1.92 -1.84", "C -1.04 -3.42 -1.26", "C -0.05 -4.38 -0.94", "C 1.36 -4.09 -1.03", "C -1.57 -1.15 -1.94", "C -3.49 0.00 -0.71", "C -2.82 -1.16 -1.30", "C -3.34 -2.43 -0.97"]}, "run_times": ["relaxation with r²SCAN+rVV10 in our DFT code (2 atoms): 4 s on 8 vCPUs (AMD EPYC).", "starting structures, relaxed by the learned potential PET-MAD-S 1.6 (96 atoms): 95 s on 4 vCPUs (AMD EPYC).", "relaxation with r²SCAN+rVV10 in our DFT code (96 atoms): 37 s on 16 vCPUs (AMD EPYC).", "r²SCAN+rVV10 relaxations in our DFT code, with searches for lower electronic states, 12 runs (96 to 97 atoms): 43 to 846 s each on 16 vCPUs (AMD EPYC, Intel Xeon).", "a search for resting places and paths, by the learned potential PET-MAD-S 1.6 (97 atoms): 3,028 s on 8 vCPUs (AMD EPYC).", "r²SCAN+rVV10 climbing elastic band in our DFT code, with a search for lower electronic states at its top, 7 runs (97 atoms): 907 to 7,299 s each on 16 vCPUs (AMD EPYC, Intel Xeon).", "single points in our DFT code, with searches for lower electronic states, by r²SCAN+rVV10, rev-vdW-DF2, RPBE, 5 runs (1 to 97 atoms): 229 to 1,142 s each on 16 vCPUs (AMD EPYC, Intel Xeon, Intel Xeon 6975P-C).", "HSE06+rVV10 single point in our DFT code, started from r²SCAN+rVV10's, with searches for lower electronic states, 4 runs (1 to 97 atoms): 31 to 65 s each on one H200.", "single points in our DFT code, with searches for lower electronic states, by r²SCAN+rVV10 (96 atoms): 443 s on 16 vCPUs (AMD EPYC).", "r²SCAN+rVV10 relaxation of the solid metal in our DFT code (1 atoms): 10 s on 8 vCPUs (AMD EPYC)."]}